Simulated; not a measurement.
{"material": "amorphous SiO₂/largely crystalline HfO₂ with an oxide layer of 75% P and 25% Sr", "family": "dipole layers between amorphous silica and largely crystalline hafnia", "design": {"dopant": "Sr", "codopant": "P", "share": 75}, "added_cations_1e14_per_cm2": {"P": 5.44, "Sr": 1.81}, "method": "Learned potentials made this structure. NEP89 quenched the two films, and PET-MAD relaxed them, and then, with every mass set to 25 u, melted the middle of the stack at 5000 K, held it at 3200 K for 4.5 ps, cooled it to 1400 K in 9 ps and then to 100 K, and relaxed it. r²SCAN at 500 eV (PAW, Γ point, dipole correction) then relaxed it for up to 12 steps, towards 0.12 eV/Å. Atoms tagged 0 stayed where the potentials put them, and those tagged 2 moved as one body. The undoped stacks' and crystalline oxides' values were calculated beforehand in the DFT code, with the same PAW files. A threshold shift is the vacuum step of a blank, which is the same stack with a layer of HfO₂, less this stack's. In trials with P alone, no chain of bonds joined the silica to the hafnia in 3 of 16 cells. The shift of such a cell is that of two separate faces with the oxide between them, and not of a bonded gate stack.", "check_against_measurements": "This method missed its check: for six elements, differences between mean shifts were 0.32 V off, where 0.25 was allowed and predicting no change gives 0.44. That supports a large change's direction, and not its size. The other quantities are unchecked. No measured shift was compared for P. Measured with Sr alone, in other stacks: the most negative of five caps of unknown dose (Kirsch et al., Applied Physics Letters, 2008), whose shifts were 0.25 to 0.6 V in size (Sivasubramani et al., VLSI Symposium 2007).", "limits": "There is no silicon channel, gate metal or fixed charge, and the layer was put at the interface by hand. The potentials have no explicit long-range electrostatics. PET-MAD's energies favour large dipoles more than r²SCAN's do, so it probably exaggerates differences between layers. The slab's free faces can set its gap. The melt's height is fixed by an assumed volume for each oxide, which the added thickness mostly repeats.", "note": "This is one small glass. Its step scatters from glass to glass by 0.6 to 1.2 V, depending on the layer, so only the mean of many is a prediction. A state's shares are as the DFT code divides it among the atoms, and another division would give other shares.", "zero_of_the_shifts": "The blank only adds HfO₂ to HfO₂, which should shift nothing, yet its vacuum step lies 0.26 ± 0.05 V from that of the stack with no layer, for an unknown cause. So the zero of these shifts is unsure by about that much, and those from the blank were mostly more negative than the measured ones.", "threshold_shift_of_all_cells_V": {"mean": -0.526, "standard_error": 0.096, "cells": 126, "mean_from_the_stack_with_no_layer": -0.262}, "r2SCAN": {"vacuum_step_hafnia_less_silica_eV": -1.107, "slab_gap_eV": 4.415, "highest_filled_state_shares": {"O": 0.94, "Si": 0.04, "Hf": 0.0, "P": 0.0, "Sr": 0.01}, "lowest_empty_state_shares": {"O": 0.4, "Si": 0.0, "Hf": 0.6, "P": 0.0, "Sr": 0.0}, "threshold_shift_V": -0.159, "largest_force_left_eV_per_angstrom": 0.114, "dopants": {"P": {"effective_coordination_number": 3.89, "oxygen_bond_angstrom": 1.536, "share_of_its_oxygens_on_Si": 0.19, "share_of_its_oxygens_on_Hf": 0.43}, "Sr": {"effective_coordination_number": 3.83, "oxygen_bond_angstrom": 2.49, "share_of_its_oxygens_on_Si": 0.25, "share_of_its_oxygens_on_Hf": 0.25}}, "Si_O_Si_bridges": 45, "oxygens_on_one_Si": 6, "O_O_bonds": 0}, "structure_from_the_learned_potentials": {"cell_angstrom": [10.5, 10.5, 30.0], "elements": "O O Si O O O O O O Si Si O Si Si Si O O O Si O O O Si O O O Si Si O O Si O O O Si O Si O O Si O O O O O Si O Si O Si Si O O Si Si Si O O O O O Si O O O O Si Si O O O O Hf O O Hf Hf O O Hf O O O Hf O O O O O O O O O Hf O O O Hf Hf O O Hf O Hf O O Hf O Hf O Hf O O O Hf O Hf Hf O O O O O Hf Hf O Hf Hf Hf Hf O O O O O O Hf O O O O Hf O O P O O O O O P O O O O P P O O P O O Sr O Sr O O P O", "tags": "0111101110000010111110111110000101101110001000100110001101101110110101012112212111112221121122221122211112222121211112222211211211111122112222221111111111111111111111111", "positions_angstrom": [[4.499, 5.243, 8.049], [1.838, 2.322, 9.761], [3.863, 3.85, 11.834], [6.325, 8.158, 12.919], [5.184, 10.227, 11.774], [5.368, 9.921, 7.879], [8.601, 3.065, 17.332], [9.422, 0.438, 10.03], [9.755, 5.542, 14.727], [0.792, 3.009, 8.7], [7.914, 2.068, 6.425], [8.447, 5.785, 8.559], [2.76, 0.124, 5.685], [0.438, 2.083, 5.915], [8.59, 6.737, 9.848], [2.792, 8.955, 5.271], [1.986, 6.763, 10.8], [8.711, 8.336, 9.45], [0.536, 7.2, 11.346], [7.455, 6.659, 10.995], [9.985, 6.282, 10.549], [0.823, 3.657, 5.53], [6.549, 9.712, 12.506], [6.058, 1.425, 9.829], [6.83, 0.306, 13.691], [7.971, 2.485, 11.196], [1.812, 1.815, 11.314], [3.788, 9.513, 8.072], [1.086, 4.467, 7.981], [6.609, 2.054, 5.42], [2.963, 7.455, 6.102], [4.673, 6.469, 10.317], [4.731, 3.863, 5.795], [5.324, 3.047, 11.94], [4.866, 5.012, 9.576], [4.02, 1.155, 5.266], [3.497, 6.722, 11.434], [3.563, 8.264, 11.996], [7.902, 9.69, 11.599], [8.201, 5.135, 7.102], [9.337, 1.757, 5.672], [6.716, 5.608, 6.532], [0.211, 1.86, 11.744], [8.079, 3.522, 7.129], [2.84, 0.066, 7.304], [6.01, 0.874, 8.295], [6.26, 4.158, 9.806], [5.057, 2.26, 5.953], [9.622, 5.495, 6.331], [9.438, 1.953, 10.664], [6.414, 2.779, 10.713], [3.342, 8.028, 7.579], [1.396, 0.926, 5.225], [5.08, 5.308, 6.52], [3.711, 9.74, 11.276], [7.214, 6.812, 12.619], [7.493, 1.018, 7.616], [2.549, 0.371, 11.606], [3.667, 5.392, 12.427], [1.676, 6.366, 6.119], [3.715, 4.084, 10.227], [7.978, 0.766, 14.742], [9.883, 3.026, 9.522], [4.261, 6.503, 5.722], [3.581, 9.562, 9.676], [0.002, 8.757, 11.246], [0.707, 5.04, 6.468], [9.137, 9.439, 10.581], [0.707, 1.94, 7.497], [2.621, 2.887, 12.256], [5.08, 1.998, 7.566], [8.695, 9.806, 15.048], [9.039, 4.712, 23.236], [5.494, 10.253, 21.131], [5.361, 4.948, 20.829], [3.788, 2.125, 24.342], [7.288, 2.126, 24.344], [3.8, 10.355, 19.182], [5.537, 6.074, 24.717], [2.106, 8.984, 19.547], [1.961, 2.244, 20.942], [5.679, 8.756, 17.237], [2.099, 4.992, 21.06], [9.311, 9.175, 19.089], [0.284, 8.848, 22.96], [9.04, 3.27, 24.766], [3.787, 8.848, 22.957], [3.239, 5.426, 18.715], [9.15, 10.251, 21.064], [3.792, 6.126, 22.758], [6.7, 7.214, 18.708], [2.08, 10.239, 21.149], [7.282, 8.847, 22.959], [9.032, 9.96, 23.243], [7.286, 6.128, 22.758], [9.033, 0.826, 24.716], [0.283, 2.558, 19.104], [0.23, 6.482, 20.614], [5.535, 9.964, 23.246], [7.292, 3.598, 22.95], [2.037, 3.267, 24.76], [0.261, 1.154, 20.632], [10.412, 8.002, 14.936], [5.597, 3.527, 19.258], [7.146, 6.767, 16.22], [0.288, 6.128, 22.757], [5.54, 4.714, 23.235], [5.536, 0.829, 24.723], [0.284, 7.371, 24.346], [2.026, 7.534, 21.024], [3.786, 7.372, 24.346], [5.601, 7.513, 20.944], [9.032, 8.516, 24.771], [5.731, 2.217, 20.778], [9.176, 3.817, 19.372], [3.785, 7.835, 19.266], [7.22, 6.281, 20.554], [0.286, 2.125, 24.34], [2.035, 6.072, 24.713], [3.79, 3.596, 22.948], [2.036, 0.825, 24.713], [0.284, 0.877, 22.757], [0.518, 10.328, 19.147], [7.309, 0.875, 20.649], [7.282, 7.372, 24.347], [0.258, 5.08, 19.144], [1.919, 3.688, 19.426], [2.035, 9.959, 23.241], [5.44, 8.992, 19.439], [3.749, 6.406, 20.685], [2.507, 7.354, 17.087], [8.85, 2.266, 20.635], [9.033, 5.032, 21.091], [7.317, 9.777, 19.381], [3.794, 0.877, 22.759], [2.036, 8.515, 24.769], [3.788, 1.195, 20.694], [3.757, 2.83, 19.454], [7.283, 0.878, 22.76], [0.288, 3.597, 22.946], [5.533, 8.519, 24.775], [2.04, 4.711, 23.235], [9.036, 6.074, 24.715], [5.538, 3.272, 24.761], [3.472, 3.506, 16.49], [0.442, 7.867, 19.155], [8.849, 7.503, 20.39], [8.712, 7.332, 13.235], [3.144, 5.082, 16.223], [6.86, 1.873, 18.603], [7.932, 1.671, 17.474], [0.587, 6.774, 12.949], [3.329, 2.789, 15.193], [6.77, 5.487, 13.298], [4.935, 6.34, 17.179], [9.917, 9.23, 15.825], [9.941, 6.823, 14.009], [8.986, 1.95, 14.478], [8.922, 0.631, 17.895], [6.21, 7.333, 17.219], [2.26, 3.121, 17.383], [7.178, 1.281, 16.161], [7.564, 4.46, 15.196], [7.322, 4.693, 19.147], [0.81, 2.055, 15.402], [0.534, 10.214, 15.883], [4.852, 3.494, 17.189], [3.367, 6.195, 17.329], [9.396, 8.63, 17.112]]}, "structure_after_r2SCAN": {"cell_angstrom": [10.5, 10.5, 30.0], "elements": "O O Si O O O O O O Si Si O Si Si Si O O O Si O O O Si O O O Si Si O O Si O O O Si O Si O O Si O O O O O Si O Si O Si Si O O Si Si Si O O O O O Si O O O O Si Si O O O O Hf O O Hf Hf O O Hf O O O Hf O O O O O O O O O Hf O O O Hf Hf O O Hf O Hf O O Hf O Hf O Hf O O O Hf O Hf Hf O O O O O Hf Hf O Hf Hf Hf Hf O O O O O O Hf O O O O Hf O O P O O O O O P O O O O P P O O P O O Sr O Sr O O P O", "tags": "0111101110000010111110111110000101101110001000100110001101101110110101012112212111112221121122221122211112222121211112222211211211111122112222221111111111111111111111111", "positions_angstrom": [[4.499, 5.243, 8.049], [1.838, 2.318, 9.756], [3.849, 3.833, 11.824], [6.255, 8.009, 12.86], [5.166, 10.114, 11.678], [5.368, 9.921, 7.879], [8.388, 2.745, 17.285], [9.4, 0.4, 10.082], [9.668, 5.296, 14.614], [0.792, 3.009, 8.7], [7.914, 2.068, 6.425], [8.447, 5.785, 8.559], [2.76, 0.124, 5.685], [0.438, 2.083, 5.915], [8.571, 6.717, 9.846], [2.792, 8.955, 5.271], [1.953, 6.708, 10.794], [8.708, 8.311, 9.46], [0.506, 7.13, 11.354], [7.403, 6.59, 10.943], [9.952, 6.236, 10.546], [0.823, 3.657, 5.53], [6.481, 9.562, 12.456], [6.055, 1.416, 9.827], [6.69, 0.125, 13.667], [7.964, 2.477, 11.192], [1.804, 1.806, 11.305], [3.788, 9.513, 8.072], [1.086, 4.467, 7.981], [6.609, 2.054, 5.42], [2.963, 7.455, 6.102], [4.642, 6.462, 10.324], [4.731, 3.863, 5.795], [5.3, 3.014, 11.924], [4.858, 5.01, 9.578], [4.02, 1.155, 5.266], [3.46, 6.695, 11.436], [3.475, 8.24, 11.992], [7.874, 9.588, 11.616], [8.201, 5.135, 7.102], [9.337, 1.757, 5.672], [6.716, 5.608, 6.532], [0.206, 1.85, 11.743], [8.079, 3.522, 7.129], [2.84, 0.066, 7.304], [6.01, 0.874, 8.295], [6.246, 4.146, 9.802], [5.057, 2.26, 5.953], [9.622, 5.495, 6.331], [9.43, 1.933, 10.67], [6.405, 2.769, 10.708], [3.342, 8.028, 7.579], [1.396, 0.926, 5.225], [5.08, 5.308, 6.52], [3.658, 9.699, 11.254], [7.147, 6.667, 12.563], [7.493, 1.018, 7.616], [2.53, 0.357, 11.591], [3.646, 5.368, 12.426], [1.676, 6.366, 6.119], [3.706, 4.078, 10.218], [7.843, 0.509, 14.723], [9.878, 2.992, 9.516], [4.261, 6.503, 5.722], [3.521, 9.535, 9.658], [-0.02, 8.694, 11.287], [0.707, 5.04, 6.468], [9.125, 9.392, 10.612], [0.707, 1.94, 7.497], [2.607, 2.878, 12.235], [5.08, 1.998, 7.566], [8.558, 9.535, 14.97], [8.823, 4.344, 23.156], [5.271, 9.891, 21.046], [5.143, 4.588, 20.776], [3.572, 1.757, 24.262], [7.072, 1.758, 24.264], [3.58, 9.989, 19.095], [5.321, 5.706, 24.637], [1.885, 8.608, 19.454], [1.746, 1.879, 20.868], [5.495, 8.431, 17.156], [1.888, 4.63, 20.977], [9.091, 8.811, 19.044], [0.068, 8.48, 22.88], [8.824, 2.902, 24.686], [3.571, 8.48, 22.877], [3.085, 5.059, 18.636], [8.936, 9.884, 20.985], [3.576, 5.758, 22.678], [6.412, 6.81, 18.623], [1.872, 9.868, 21.065], [7.066, 8.478, 22.879], [8.816, 9.592, 23.163], [7.07, 5.76, 22.678], [8.817, 0.458, 24.636], [0.077, 2.199, 19.033], [0.014, 6.106, 20.533], [5.319, 9.596, 23.166], [7.076, 3.229, 22.87], [1.821, 2.899, 24.68], [0.048, 0.791, 20.553], [10.288, 7.743, 14.938], [5.372, 3.174, 19.202], [6.944, 6.44, 16.148], [0.072, 5.76, 22.677], [5.324, 4.346, 23.155], [5.32, 0.461, 24.643], [0.068, 7.003, 24.266], [1.814, 7.167, 20.931], [3.57, 7.004, 24.266], [5.389, 7.16, 20.876], [8.816, 8.148, 24.691], [5.52, 1.857, 20.714], [8.97, 3.456, 19.308], [3.577, 7.466, 19.185], [6.995, 5.918, 20.485], [0.07, 1.756, 24.26], [1.82, 5.704, 24.633], [3.574, 3.228, 22.868], [1.82, 0.457, 24.633], [0.068, 0.509, 22.677], [0.306, 9.96, 19.079], [7.09, 0.518, 20.573], [7.066, 7.004, 24.267], [0.05, 4.717, 19.064], [1.717, 3.314, 19.358], [1.82, 9.591, 23.161], [5.216, 8.635, 19.351], [3.54, 6.052, 20.61], [2.229, 6.978, 17.065], [8.636, 1.901, 20.566], [8.834, 4.669, 21.02], [7.096, 9.404, 19.318], [3.578, 0.509, 22.679], [1.82, 8.147, 24.689], [3.571, 0.817, 20.614], [3.548, 2.448, 19.384], [7.067, 0.509, 22.68], [0.072, 3.229, 22.866], [5.317, 8.15, 24.695], [1.824, 4.343, 23.155], [8.82, 5.706, 24.635], [5.322, 2.904, 24.681], [3.279, 3.166, 16.421], [0.206, 7.499, 19.09], [8.615, 7.13, 20.31], [8.648, 7.154, 13.18], [2.908, 4.731, 16.153], [6.63, 1.536, 18.536], [7.73, 1.352, 17.439], [0.538, 6.624, 12.931], [3.148, 2.45, 15.126], [6.7, 5.323, 13.203], [4.685, 6.05, 16.992], [9.736, 8.952, 15.809], [9.857, 6.604, 13.95], [8.853, 1.694, 14.473], [8.706, 0.317, 17.893], [5.982, 6.995, 17.127], [2.068, 2.764, 17.312], [7.008, 0.95, 16.12], [7.491, 4.212, 15.072], [7.106, 4.321, 19.107], [0.66, 1.735, 15.386], [0.348, 9.93, 15.942], [4.65, 3.173, 17.122], [3.144, 5.85, 17.252], [9.148, 8.323, 17.051]]}, "run_times": ["melt and quench of 2 cells with the learned potential PET-MAD, 64 runs (169 atoms): 3,320 to 8,867 s each on 4 vCPUs (AMD EPYC).", "r²SCAN relaxation, 127 runs (169 atoms): 142 to 1,340 s each on 16 vCPUs (AMD EPYC, Intel Xeon).", "HSE06 single point, 4 runs (169 atoms): 420 to 1,516 s each on 16 vCPUs (AMD EPYC, Intel Xeon)."]}